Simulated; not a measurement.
{"formula": "CsRb2K(TeO3)2", "space_group": "P321", "property": "Bader charges", "method": {"name": "r²SCAN, with Bader's analysis of the density", "program": "our DFT code", "known_error": "In our tests on over 100 crystals, our DFT code's and VASP's mean charges of an element differed by 0.01 e in the median, and by about 0.3 e at most, in perchlorates, where our DFT code's match a calculation with all the electrons."}, "notes": ["A Bader charge is not an oxidation state: in a salt it's usually smaller, and in an alloy it also counts how the atoms share the space.", "Our own script averages the atoms' charges, and gives any maximum of the density on a bond between two like atoms of a non-metal or metalloid to those atoms.", "The values leave out spin–orbit coupling.", "The remaining notes are on the crystal's structure and ground state.", "The gap in r²SCAN is typically 20 to 30% too narrow, by our tests."], "structure": {"cell": {"a": 6.497, "c": 7.763}, "sites": [["Cs", "1a", 0, 0, 0], ["Rb", "2d", "1/3", "2/3", 0.3692], ["K", "1b", 0, 0, 0.5], ["Te", "2d", "1/3", "2/3", 0.822], ["O", "6g", 0.1361, 0.7566, 0.7131]], "relaxed_in": "r²SCAN", "starting_structure": "a calculated one from the Open Quantum Materials Database"}, "values": {"mean_charges_e": {"Cs": 0.85, "Rb": 0.87, "K": 0.88, "Te": 2.1, "O": -1.28}, "mean_basin_volumes_Å3": {"Cs": 36.3, "Rb": 28.3, "K": 19.4, "Te": 27.4, "O": 19.4}}, "ground_state": {"method": "r²SCAN", "program": "our DFT code", "energy_above_hull_meV_per_atom": 11, "magnetic_order": "none"}, "run_times": {"this_property": ["Our DFT code, r²SCAN single point with Bader charges (12 atoms, 144 k-points): 11 s on 4 vCPUs (AMD EPYC)."]}}